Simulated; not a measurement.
{"formula": "Zr4NiGa", "space_group": "I422", "property": "electric field gradients and quadrupole couplings", "method": {"name": "r²SCAN", "program": "dft", "known_error": "In our tests on 74 crystals, 83 quadrupole couplings of various elements lay typically 10% from the measured ones, and within 25% four times in five, though small ones can be far off."}, "notes": ["The gradients are for atoms at rest. Vzz is the tensor's principal value of largest size. A coupling is the size of eQVzz/h, for the isotope's tabulated quadrupole moment Q (Stone, IAEA, INDC(NDS)-0833, 2021)."], "caution": "Some of these results are doubtful; see the notes after them.", "values": {"sites": {"Zr": {"Vzz_1e21_V_per_m2": -8.08, "asymmetry": 0.09, "isotope": "91Zr", "quadrupole_coupling_size_MHz": 34.4, "highest_NQR_line_MHz": 10.3}, "Ni": {"Vzz_1e21_V_per_m2": null}, "Ga": {"Vzz_1e21_V_per_m2": 5.74, "asymmetry": 0.0, "Vzz_axis": "along c (towards a neighbouring Ni)", "isotope": "69Ga", "quadrupole_coupling_size_MHz": 23.7, "highest_NQR_line_MHz": 11.9}}}, "structure": {"cell": {"a": 6.713, "c": 5.14}, "sites": [["Zr", "8j", 0.3421, 0.8421, 0.25], ["Ni", "2a", 0, 0, 0], ["Ga", "2b", 0, 0, 0.5]], "relaxed_in": "r²SCAN", "starting_structure": "a calculated one from the Alexandria database"}, "ground_state": {"method": "r²SCAN", "program": "dft", "energy_above_hull_meV_per_atom": 41, "magnetic_order": "none"}, "notes_on_the_results": {"notes": ["In 10²¹ V/m², Vzz comes out as +0.32 (asymmetry 0.00) at Ni. That isn't given as a value, since it changes much with the k-points.", "By Löwdin's projections, Ga's p orbital along the axis of Vzz holds 0.90 electrons, and the two across it 0.98 each on average. These counts move charge from anions to cations, so they compare only between sites with like neighbours, and to about 0.03 electron. In our tests an imbalance of under 0.2 electron followed the gradient poorly.", "At Zr, a coarser mesh of k-points may change the gradient by up to a quarter, or by 0.04 × 10²¹ V/m² where it is small.", "The remaining notes are on the crystal's structure and ground state.", "Another structure of this formula, one from Alexandria in space group P4/mcc, lies 13 meV per atom below the crystal."]}, "run_times": {"this_property": ["r²SCAN single point with electric field gradients (6 atoms, 16×16×16 k-mesh): 20 s on 16 vCPUs (AMD EPYC).", "r²SCAN single point with electric field gradients (6 atoms, 13×13×13 k-mesh): 54 s on 4 vCPUs (Intel Xeon).", "r²SCAN single point (6 atoms, 768 k-points): 30 s on 4 vCPUs (Intel Xeon).", "Together these used 11 vCPU-minutes."]}}